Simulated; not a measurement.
{"formula": "TiCo5Al4", "space_group": "P4/mmm", "property": "magnetic moments under pressure", "method": {"name": "r²SCAN, from cells of slightly less and more volume with the shape and atoms relaxed, at 0 K", "program": "dft", "known_error": "In our tests of r²SCAN on three strongly magnetic metals, the net moment's fall with pressure was within 12% of the measured one in two of them, but three times too small in YFe₂, and in 29 crystals whose d ln m/d ln V was 1 or more, another meta-GGA found no magnetic order in half, and typically differed by a factor of two in the rest."}, "notes": ["The remaining notes are on the crystal's structure and ground state.", "r²SCAN puts the magnetic metals Cr, Fe and Co too low in energy beside many of their compounds, so one that has been made can seem unstable, most of all where that element is among its competing phases.", "r²SCAN can give a metal moments that are too large, or that the real one lacks, and can choose the wrong order."], "caution": "The crystal's structure or ground state is in some doubt; see the notes after the results.", "structure": {"cell": {"a": 2.859, "c": 14.413}, "sites": [["Ti", "1a", 0, 0, 0], ["Co", "1d", 0.5, 0.5, 0.5], ["Co", "2h", 0.5, 0.5, 0.1034], ["Co", "2h", 0.5, 0.5, 0.3042], ["Al", "2g", 0, 0, 0.2064], ["Al", "2g", 0, 0, 0.4023]], "relaxed_in": "r²SCAN", "starting_structure": "a calculated one from the Alexandria database"}, "values": {"log_moment_slope_with_log_volume": 2.67, "hydrostatic_bulk_modulus_GPa": 176}, "ground_state": {"method": "r²SCAN", "program": "dft", "energy_above_hull_meV_per_atom": 51, "magnetic_order": "antiferromagnetic"}, "notes_on_the_results": {"notes": ["With 2% less and more volume (steps of 0.02 in ln V), and the shape and atoms relaxed, in the same magnetic order, the pressure changes by +3.69 and −3.36 GPa, which is a bulk modulus of 176 GPa. Each 1% of volume changes a by 0.33% and c by 0.33%.", "The integral of the spin density's size, which is 0.46 μB per atom, changes by −5.25% when squeezed and by +5.43% when stretched, so d ln m/d ln V is 2.67.", "The remaining notes are on the crystal's structure and ground state.", "In its magnetic order, a distortion strains the crystal by up to 1.4%, which is averaged out in the structure that is given."]}, "run_times": {"this_property": ["r²SCAN relaxation in a fixed cell, 6 runs (20 atoms, 420 k-points, spin-polarised): from 39 s to 2.2 min (both of those: 3 steps) on 16 vCPUs, summing to 6.6 min."]}}